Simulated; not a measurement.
{"formula": "SrPtH3", "space_group": "C2/c", "property": "refractive index and optical absorption", "method": {"name": "r²SCAN by independent particles, moved to HSE06's gap, without excitons, local fields, phonons or spin–orbit coupling", "program": "dft", "known_error": "In our tests on 54 crystals with direct gaps over 1.2 eV, it missed the refractive index measured below the gap by 3% on average, while Abbe numbers were about a quarter too high, and absorption near the edge was often only half the measured."}, "notes": ["If p, d or f levels of Pt form a band edge, spin–orbit coupling mixes them, which can shrink the spread between polarisations.", "The onsets share the error of HSE06's gap. In our tests on nine compounds of Pd, Pt or Ir without moments, none an oxide, fluoride or chloride, HSE06 missed the measured gap by 0.3 eV on average, either way.", "Coordinates of k are in the reciprocal axes of the conventional cell.", "The remaining notes are on the crystal's structure and ground state.", "The gap in r²SCAN is typically 20 to 30% too narrow, by our tests."], "caution": "Some of these results are doubtful; see the notes after them.", "structure": {"cell": {"a": 7.914, "b": 10.247, "c": 6.866, "beta": 110.41}, "sites": [["Sr", "4e", 0, 0.0889, 0.25], ["Sr", "4e", 0, 0.6578, 0.25], ["Pt", "8f", 0.1814, 0.3692, 0.3035], ["H", "8f", 0.0948, 0.1217, 0.634], ["H", "8f", 0.1718, 0.2584, 0.123], ["H", "8f", 0.1802, 0.4734, 0.4841]], "relaxed_in": "r²SCAN", "starting_structure": "a calculated one from the Open Quantum Materials Database"}, "values": {"refractive_index_at_long_wavelengths": 2.63, "electronic_permittivity": 6.92, "refractive_index_at_589_nm": 3.01, "refractive_index_at_589_nm_by_polarisation": {"along b": 2.92, "at 23° from c": 2.92, "at 43° from a": 3.19}, "birefringence_at_long_wavelengths": 0.182, "birefringence_at_589_nm": 0.268, "abbe_number": null, "onset_of_direct_absorption_at_1_per_μm_eV": 2.45, "onset_above_band_gap_eV": 0.31, "onset_of_direct_absorption_at_10_per_μm_eV": 2.77, "direct_absorption_at_589_nm_per_μm": 0, "efficiency_of_an_ideal_solar_cell_0.5_μm_thick_by_direct_absorption_percent": 11.6}, "ground_state": {"method": "r²SCAN", "program": "dft", "energy_above_hull_meV_per_atom": 12, "magnetic_order": "none"}, "notes_on_the_results": {"notes": ["Every transition is moved up by 0.53 eV, which makes the least direct gap 2.38 eV, as in HSE06. The band gap in HSE06 is 2.14 eV, and without phonons nothing is absorbed between the two.", "The transition across r²SCAN's least direct gap, at the zone-boundary point k = (0, 1, 0), is allowed: its Kane energy 2|p|²/m is 1.55 eV, as a mean over polarisations.", "Some polarisation reaches 1 per μm at 2.39 eV, and at 2.78 eV all of them do, a spread of 0.39 eV. The first polarisation lies nearly perpendicular to the ab plane and the last at 4° from a, 88° apart.", "Up to 9 eV, the mean ε₂, smoothed by 0.1 eV, has peaks of 13 at 3.4 eV and 4.4 at 6.1 eV.", "The mean index rises by 0.5443 from 656 to 486 nm, for an Abbe number of 3.7, which doesn't count, since the crystal absorbs at or near those wavelengths.", "Sunlight (AM1.5G) offers 11.8 mA/cm² above the band gap of 2.14 eV, of which a film 500 nm thick on a mirror, with no reflection at its front, absorbs 6.9 by direct transitions. With only the radiative loss of a perfect absorber with that gap, a film's efficiency would be 11.6%.", "Spin–orbit coupling, which is left out, narrows the least direct gap by 0.15 eV, and may move the onsets by as much."]}, "run_times": {"this_property": ["HSE06 single point with band energies (20 atoms, 45 k-points, bands at 9 k-points): 32 s on 16 vCPUs (Intel Xeon).", "r²SCAN single point with independent-particle optics (20 atoms, 84 k-points, 160 bands, k·p interpolation between the k-points): 2.3 min on 4 vCPUs (Intel Xeon).", "r²SCAN single point with independent-particle optics (20 atoms, 84 k-points, 1 k-point for the optics, 69 empty bands): 39 s on 4 vCPUs (Intel Xeon).", "Together these used 20 vCPU-minutes."]}}